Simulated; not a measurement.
{"formula": "C16H32In2N4", "space_group": "P-1", "property": "orbital make-up of the electronic states", "method": {"name": "r²SCAN+rVV10, with Löwdin's projections of the states", "program": "our DFT code", "known_error": "In our tests on 61 crystals, our DFT code and VASP agreed within 0.05 eV on a centre and 1 point on a share nine times in ten, but another choice of orbitals often changes a share by 10 to 60% of itself, and typically moves a centre by 0.1 eV, or by 0.3 for an early metal's d and 0.7 for a metal's p."}, "notes": ["Our DFT code projects the states on free atoms' orbitals, made orthogonal by Löwdin's method, and our own script averages over energy, so counts and shares are approximate.", "A shell's centre is the mean energy of the middle 80% of its filled states, over all its element's atoms, and its marks are the means around their 10% and 90% points. Its count includes its share of the bonds, so a formally empty shell has one too.", "Energies are from the valence-band top, and states are counted down to −12 eV, or −17 for In 5s. A shell may have gaps between its marks, so its centre is a mean and needn't be a level. Weight in a distant band can pull a mark far out, and the centre too.", "The shares of the highest filled and the lowest empty state are means over any states that are degenerate with them. Those within 0.3 eV can differ, since a flatter band nearby can outweigh that state.", "The rest of the states lies in shells that aren't named, such as most elements' outer s, or in no orbital, as between the atoms.", "These states are calculated without spin–orbit coupling, which would split In 5p.", "The remaining notes are on the crystal's structure and ground state.", "In a crystal of molecules, the gap in r²SCAN+rVV10 was typically 35 to 45% narrower than by G₀W₀ in our tests."], "caution": "Some of these results are doubtful; see the notes after them.", "values": {"filled_shells": {"N 2p": {"electrons_per_atom": 3.1, "centre_eV": -5.82, "lower_mark_eV": -10.3, "upper_mark_eV": -1.7}, "H 1s": {"electrons_per_atom": 0.7, "centre_eV": -3.9, "lower_mark_eV": -7.8, "upper_mark_eV": -0.5}, "In 5s": {"electrons_per_atom": 1.0, "centre_eV": -4.65, "lower_mark_eV": -5.7, "upper_mark_eV": -2.9}, "In 5p": {"electrons_per_atom": 1.9, "centre_eV": -0.86, "lower_mark_eV": -2.6, "upper_mark_eV": -0.3}, "C 2p": {"electrons_per_atom": 2.9, "centre_eV": -4.63, "lower_mark_eV": -8.2, "upper_mark_eV": -1.4}}, "shares_within_0.3_eV_of_the_valence_band_top_percent": {"H 1s": 46, "C 2p": 29, "In 5p": 20, "N 2p": 4, "the rest": 2}, "shares_within_0.3_eV_of_the_conduction_band_bottom_percent": {"C 2p": 54, "N 2p": 26, "H 1s": 8, "In 5p": 3, "the rest": 8}, "shares_of_the_highest_filled_state_percent": {"H 1s": 50, "C 2p": 24, "In 5p": 20, "N 2p": 3, "the rest": 2}, "shares_of_the_lowest_empty_state_percent": {"C 2p": 53, "N 2p": 28, "H 1s": 7, "In 5p": 3, "the rest": 9}}, "structure": {"cell": {"a": 5.505, "b": 8.05, "c": 11.516, "alpha": 85.32, "beta": 85.27, "gamma": 76.55}, "sites": [["N", "2i", 0.0023, 0.2118, 0.2808], ["N", "2i", 0.2035, 0.1084, 0.4319], ["H", "2i", 0.0353, 0.7069, 0.2676], ["H", "2i", 0.0441, 0.2575, 0.9837], ["H", "2i", 0.1505, 0.5332, 0.6621], ["H", "2i", 0.1097, 0.0335, 0.8459], ["H", "2i", 0.1105, 0.3303, 0.5321], ["H", "2i", 0.205, 0.4843, 0.8429], ["H", "2i", 0.2099, 0.3377, 0.0835], ["H", "2i", 0.253, 0.1136, 0.074], ["H", "2i", 0.3066, 0.8876, 0.9391], ["H", "2i", 0.3029, 0.0441, 0.6013], ["H", "2i", 0.3391, 0.867, 0.5131], ["H", "2i", 0.3651, 0.5823, 0.9338], ["H", "2i", 0.3899, 0.9025, 0.7878], ["H", "2i", 0.4447, 0.5863, 0.7818], ["H", "2i", 0.4272, 0.8234, 0.1183], ["H", "2i", 0.4831, 0.3024, 0.638], ["In", "2i", 0.2989, 0.7958, 0.2602], ["C", "2i", -0.0356, 0.3412, 0.3565], ["C", "2i", 0.1002, 0.7643, 0.8378], ["C", "2i", 0.1162, 0.2356, 0.0706], ["C", "2i", 0.0921, 0.2762, 0.4517], ["C", "2i", 0.1515, 0.066, 0.3263], ["C", "2i", 0.2327, 0.9065, 0.8528], ["C", "2i", 0.2893, 0.5932, 0.8482], ["C", "2i", 0.3632, -0.0025, 0.5149]], "relaxed_in": "r²SCAN+rVV10", "starting_structure": "a measured one from the Crystallography Open Database"}, "ground_state": {"method": "r²SCAN+rVV10", "program": "our DFT code", "energy_above_hull_meV_per_atom": 194, "magnetic_order": "none"}, "notes_on_the_results": {"notes": ["What a shell has below the lowest energy that is counted, as in the 2s bands of N, O and F, is left out, so its count can be short. That limit may run through a band here, so the marks and centres of N 2p may depend on it.", "The remaining notes are on the crystal's structure and ground state.", "Its volume ends 6% smaller than in the measured structure from which it began. The calculation leaves out thermal and zero-point expansion."]}, "run_times": {"this_property": ["Our DFT code, r²SCAN+rVV10 single point with density of states (54 atoms, 60 k-points, 385-point k-mesh for the density of states): 84 s on 16 vCPUs (AMD EPYC)."]}}